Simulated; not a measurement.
{"formula": "Na2Ni(SO4)2·4H2O", "space_group": "P2_1/c", "property": "surface energy and band edges", "of": {"face": "(0 0 1)", "termination": "O, with H at 0.97 Å beneath it as cut"}, "method": {"name": "r²SCAN+U (U = 2.4 eV on Ni) on a slab, with HSE06 for the band edges that are marked so", "program": "dft", "known_error": "Magnets with a gap are untested, and on ten faces of other crystals ionisation energies were on average 0.8 eV too low in r²SCAN and 0.4 eV off in HSE06, and up to 1.7 and 1.1 too low. No slab in those tests had a U."}, "notes": ["The slab was started in the crystal's magnetic order, and no other was tried at the face.", "The band edges are the crystal's own, and leave out the face's states in the gap.", "The moments are sizes, for each element's outermost atoms, however deep those lie. Each is within a sphere whose radius is about 0.4 of its atom's shortest bond, so a change in that bond at the face changes the value by that alone.", "The cut isn't flat, but goes round some atoms.", "The cut breaks 9.0 Na–O (2.39 to 2.40 Å) bonds per nm², besides 9.0 H···O (1.73 to 1.90 Å) hydrogen bonds, for the two new faces together.", "With a U, the d or f electrons at a face may have several states, and no other was sought.", "The slab is bare and stoichiometric. A learned potential (PET-OMat) chose its cut and starting positions, from which r²SCAN+U relaxed it, with its middle held. A reconstruction may have been missed.", "The remaining notes are on the crystal's structure and ground state.", "In our tests on oxides of divalent Mn or Ni, the gap in r²SCAN with a U was mostly too narrow, by up to 1.8 eV.", "r²SCAN+U can choose the wrong magnetic order, or give one to a crystal that really has none."], "caution": "Some of these results are doubtful; see the notes after them.", "structure": {"cell": {"a": 5.468, "b": 8.162, "c": 11.006, "beta": 99.78}, "sites": [["Na", "4e", 0.1215, 0.0726, 0.3637], ["Ni", "2a", 0, 0, 0], ["H", "4e", 0.2361, 0.7249, 0.0122], ["H", "4e", 0.2208, 0.6364, 0.3432], ["H", "4e", 0.2308, 0.0551, 0.8202], ["H", "4e", 0.3233, 0.6925, 0.637], ["S", "4e", 0.3771, 0.2146, 0.6365], ["O", "4e", 0.1211, 0.5354, 0.336], ["O", "4e", 0.1736, 0.7126, 0.5764], ["O", "4e", 0.2113, 0.0846, 0.5796], ["O", "4e", 0.3207, 0.1272, 0.0718], ["O", "4e", 0.3571, 0.2314, 0.7696], ["O", "4e", 0.3589, 0.6737, 0.87]], "relaxed_in": "r²SCAN+U (U = 2.4 eV on Ni)", "starting_structure": "a measured one from the Crystallography Open Database", "slab": {"atoms": 100, "thickness_A": 21.7, "surface_cell": {"a": 5.47, "b": 8.16, "gamma": 90.0}}}, "values": {"surface_energy_J_per_m2": 0.38, "ionisation_energy_eV": 7.22, "electron_affinity_eV": 2.47, "ionisation_energy_hse06_eV": 8.03, "electron_affinity_hse06_eV": 1.94, "gap_at_face_eV": 4.54, "filled_surface_states_above_valence_top_eV": 0.22, "tensile_surface_stress_averaged_over_directions_N_per_m": 0.2, "outer_atoms_move_out_from_slab_middle_A": {"O": -0.17}, "moment_within_spheres_of_topmost_atoms_μB": {"Ni": 1.73}, "their_moment_within_spheres_in_the_crystal_μB": {"Ni": 1.74}}, "ground_state": {"method": "r²SCAN+U", "program": "dft", "energy_above_hull_meV_per_atom": 0, "magnetic_order": "ferromagnetic", "kind_of_order_is_decided_in_this_method": false}, "notes_on_the_results": {"notes": ["Relaxing moves H atoms by up to 1.7 Å, so the values are of a face that has rearranged, and may no longer end as it was cut.", "The remaining notes are on the crystal's structure and ground state.", "The magnetic order is undecided, since the lowest states are too close to rank with confidence."]}, "run_times": {"this_property": ["The learned potential PET-OMat, first guess at the structure, which DFT may not use (50 atoms): 8 s on 4 vCPUs (AMD EPYC).", "The learned potential PET-OMat, screening and relaxations of candidate slabs, 6 runs: from 15 s (at most 96 atoms) to 64 min (at most 200 atoms, 13 faces) on 16 vCPUs (AMD EPYC), summing to 1.7 h.", "r²SCAN+U relaxation in a fixed cell, 7 runs (6 k-points, spin-polarised, cell with vacuum): from 91 s (50 atoms, 8 steps) to 5.0 min (150 atoms, 9 steps) on 16 vCPUs (Intel Xeon), summing to 20 min.", "r²SCAN+U single point, 13 runs (spin-polarised): from 22 s (50 atoms, 36 k-points) to 2.9 min (150 atoms, 8 k-points, cell with vacuum) on 16 vCPUs (Intel Xeon), summing to 16 min.", "r²SCAN+U single point with band energies, 5 runs (spin-polarised): from 14 s (50 atoms, 18 k-points, bands at 1 k-point) to 17 min (150 atoms, 8 k-points, bands at 22 k-points, cell with vacuum) on 16 vCPUs (Intel Xeon), summing to 29 min.", "HSE06 single point with band energies (50 atoms, 18 k-points, bands at 3 k-points, spin-polarised): 1.9 min on 16 vCPUs (Intel Xeon).", "HSE06 single point, 3 runs (spin-polarised, cell with vacuum): from 3.3 min (50 atoms, 6 k-points) to 13 min (100 atoms, 6 k-points) on 16 vCPUs (Intel Xeon), summing to 21 min.", "Together these used 50 vCPU-hours.", "These runs were for 4 cuts of its faces together."]}}